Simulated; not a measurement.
{"molecule": "StBu", "what": "The cross section and rate for the ionisation of tert-butanethiyl radical by electrons, with its polarisability, in the gas", "formula": "C4H9S", "smiles": "CC(C)(C)[S]", "about": "Each species is calculated as one molecule in vacuum, in its lowest form found. Molecules are chosen to fill series, and some have never been made.", "method": {"structure": "The lowest form found of the neutral, a doublet, from starts that the learned potential OrbMol-v2 proposed. It was relaxed in ωB97X-D3(BJ), in PySCF.", "cross_section": "The binary-encounter-Bethe (BEB) model of Kim and Rudd (Phys. Rev. A 50, 3954), a formula with no fitted constant, on the binding and kinetic energies of Hartree–Fock orbitals from PySCF 2.15.1. Those are in def2-TZVP. The level with the largest share (96%) of the orbital that ωB97X-D3(BJ)'s ion lacks is moved to ωB97M-V's vertical ionisation energy, as is any that lies above that, and the others keep Hartree–Fock's energies, which are often too deep. The rates depend strongly on those levels, so they're rougher than the peak. It's the total over all the ions that a collision gives, but leaves out excitation followed by autoionisation. Orbitals of like energies are listed together. Atoms beyond Ne have that basis uncontracted, and SBKJC core potentials, after Huo and Kim (Chem. Phys. Lett. 319, 576). Ionisation from those cores is left out.", "on_G₀W₀'s_levels": "The same sum, on ωB97X-D3(BJ)'s orbitals in that basis, with their binding energies from PySCF's G₀W₀ (density-fitted, by analytic continuation), and with no level moved. Each estimates a band of the photoelectron spectrum, without spin–orbit coupling, though beyond about 20 eV a real band often breaks up into satellites. Levels that DFT puts deeper than 40 eV only keep DFT's energies, and are marked so. A level's make-up is Löwdin's, in the free atoms' orbitals. Each spin has levels of its own, which only roughly stand for the ion's multiplets.", "dipole_and_polarisability": "ωB97M-V without its VV10 term, in PySCF, with all electrons in x2c-TZVPPall and diffuse functions. The polarisability is the electronic part alone, from the dipole in small static fields."}, "checks_against_measurements": ["On 13 measured peak cross sections of main-group molecules (etchants, CO2 and halides of Si, Ga, Ge and Sn), BEB on Hartree–Fock's levels is off by a mean of 1.54 Å² (20.6%), and it misses the limits that were set beforehand (20% in values, 50% in their differences, and 85% of those with the right sign). Its mean signed error is -9.8%, and its largest is 3.71 Å². Its differences between related molecules are 38% off, and 10 of the 11 that are clearly not zero have the right sign. On those 13, BEB on G₀W₀'s levels is off by 22.7%, and misses the limits too. On 7 more (alcohols, oxides of nitrogen and C2H2), which are too few to judge, the two are off by 12.5% and 20.6%, or 16.1% and 19.5% with a rough value for SiMe4.", "The rates, and the cross sections away from the peak, aren't checked.", "On 240 measured photoelectron bands up to 20 eV, of 50 small closed-shell molecules with no metal (matched in order), G₀W₀ is off by a mean of 0.24 eV (1.6%) and at most 1.0 eV, which passes the limit of 3% that was set beforehand. On 58 measured first bands of closed shells, many with heavy atoms, G₀W₀ is off by a mean of 0.15 eV (1.3%) and at most 0.5 eV, which passes the limit of 3% that was set beforehand. Radicals' aren't checked.", "On 16 measured polarisabilities (of hydrides, halides, three metallocenes and OsO4), ωB97M-V is off by a mean of 0.31 Å³ (3.6%), which passes the limit of 6% that was set beforehand, as do its trends. It had no case like this one, so this counts as unchecked."], "vertical_ionisation_energy_eV": {"ωB97M-V": 8.82, "PBE0-D3(BJ)": 8.69, "r²SCAN-D4": 8.65, "B2GP-PLYP-D3(BJ)": 8.74, "CCSD(T)": 8.83}, "Hartree–Fock_orbitals_[binding_eV,kinetic_eV,electrons]": [[9.3, 21.1, 1, "moved to the ionisation energy"], [9.8, 21.8, 1], [11.5, 25.2, 1], [11.8, 27.9, 1], [12.1, 28.0, 1], [13.2, 32.8, 4], [14.2, 28.5, 2], [15.0, 26.3, 4], [16.6, 25.0, 6], [19.5, 30.9, 1], [20.0, 33.3, 1], [23.8, 20.7, 1], [25.6, 24.3, 1], [25.6, 34.8, 3], [25.8, 29.8, 1], [30.4, 31.7, 2], [305.8, 435.9, 8]], "BEB_cross_section_Å²": {"10 eV": 0.149, "12 eV": 0.585, "15 eV": 1.82, "20 eV": 4.9, "30 eV": 9.49, "50 eV": 13.2, "70 eV": 14.0, "100 eV": 13.5, "200 eV": 10.5, "500 eV": 6.08, "1000 eV": 3.66}, "its_peak": {"eV": 72, "Å²": 14.0}, "BEB_rate_coefficient_for_Maxwellian_electrons_m³_per_s": {"kT = 2 eV": {"value": 3.5e-16, "with_the_methods'_highest_and_lowest_ionisation_energies": [3.5e-16, 3.7e-16]}, "kT = 3 eV": {"value": 2.7e-15, "with_the_methods'_highest_and_lowest_ionisation_energies": [2.7e-15, 2.8e-15]}, "kT = 5 eV": {"value": 1.8e-14, "with_the_methods'_highest_and_lowest_ionisation_energies": [1.8e-14, 1.8e-14]}, "kT = 10 eV": {"value": 9.5e-14, "with_the_methods'_highest_and_lowest_ionisation_energies": [9.5e-14, 9.6e-14]}}, "on_G₀W₀'s_levels": {"G₀W₀_levels_[binding_eV,kinetic_eV,electrons,make-up]": [[9.0, 21.6, 1, "93% S 3p"], [9.4, 22.1, 1, "92% S 3p"], [10.5, 24.3, 1, "85% S 3p"], [11.4, 28.6, 1, "42% S 3p, 38% C 2p"], [11.7, 28.7, 1, "41% S 3p, 39% C 2p"], [12.4, 33.5, 4, "70% C 2p, 26% H 1s"], [13.5, 29.2, 2, "57% C 2p, 41% H 1s"], [14.2, 26.8, 4, "60% C 2p, 35% H 1s"], [15.5, 26.6, 4, "67% C 2p, 25% H 1s"], [15.6, 23.4, 2, "50% C 2p, 23% H 1s"], [17.9, 33.4, 2, "34% C 2p, 24% H 1s"], [21.2, 20.3, 1, "50% S 3s, 27% C 2p"], [22.1, 23.4, 1, "44% S 3s, 21% C 2p"], [22.6, 32.1, 1, "40% C 2s, 27% H 1s"], [22.7, 35.6, 3, "48% C 2s, 32% H 1s"], [26.2, 32.0, 2, "60% C 2s"], [279.9, 435.5, 8, "99% C 1s", "DFT's"]], "BEB_cross_section_Å²": {"10 eV": 0.168, "12 eV": 0.734, "15 eV": 2.35, "20 eV": 5.94, "30 eV": 11.0, "50 eV": 14.9, "70 eV": 15.6, "100 eV": 14.9, "200 eV": 11.5, "500 eV": 6.61, "1000 eV": 3.97}, "its_peak": {"eV": 69, "Å²": 15.6}, "BEB_rate_coefficient_for_Maxwellian_electrons_m³_per_s": {"kT = 2 eV": 4.3e-16, "kT = 3 eV": 3.4e-15, "kT = 5 eV": 2.2e-14, "kT = 10 eV": 1.1e-13}, "agreement": "Its first level, at 8.96 eV, is 2% above ωB97M-V's vertical ionisation energy without its spin–orbit shift. Its peak is 11% above that on Hartree–Fock's levels, and its rate at kT = 3 eV is 23% above theirs."}, "in_ωB97M-V": {"dipole_moment_D": 1.82, "mean_polarisability_Å³": 10.9}, "atoms_in_ωB97X-D3(BJ)_Å": "C 0.000 0.000 0.000; C -1.308 -0.178 0.780; C -1.985 -1.504 0.413; C -2.258 1.000 0.503; S -0.982 -0.118 2.562; H 0.708 -0.813 0.226; H -0.201 -0.014 -1.085; H 0.482 0.955 0.256; H -2.203 -1.532 -0.668; H -2.927 -1.629 0.966; H -1.332 -2.359 0.651; H -2.499 1.022 -0.573; H -3.199 0.896 1.064; H -1.793 1.961 0.771", "run_times": ["ωB97X-D3(BJ) relaxations of a neutral species, with its vibrations, and its single points in four functionals and with spin–orbit coupling, and its ions at that structure, its Hartree–Fock orbitals and its dipole in small fields, in PySCF (14 atoms): 1,002 s on 4 vCPUs (AMD EPYC).", "ωB97X-D3(BJ) single points of a neutral and its cation, with the neutral's Hartree–Fock orbitals and G0W0 levels, in PySCF (14 atoms): 84 s on 4 vCPUs (AMD EPYC)."]}